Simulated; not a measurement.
{"formula": "CuTiF6", "space_group": "P-1", "property": "band gap and magnetic moments under pressure", "method": {"name": "r²SCAN, from cells of slightly less and more volume with the shape and atoms relaxed, at 0 K", "program": "dft", "known_error": "In our tests of r²SCAN on nine mostly stiff crystals without moments, the gap's dE/d ln V was on average 1.0 eV from the measured one and its dE/dP 7 meV per GPa, though a soft crystal's error per GPa can be many times that, and those tests say nothing of a magnet's slopes."}, "notes": ["The remaining notes are on the crystal's structure and ground state.", "r²SCAN can choose the wrong magnetic order, or give one to a crystal that really has none."], "caution": "Some of these results are doubtful; see the notes after them.", "values": {"gap_slope_with_pressure_meV_per_GPa": -34.9, "gap_slope_with_log_volume_eV": 0.65, "least_direct_gap_slope_with_log_volume_eV": 0.67, "log_moment_slope_with_log_volume": -0.04, "hydrostatic_bulk_modulus_GPa": 18.6}, "structure": {"cell": {"a": 4.99, "b": 5.098, "c": 5.292, "alpha": 62.46, "beta": 89.75, "gamma": 61.78}, "sites": [["Cu", "1a", 0, 0, 0], ["Ti", "1f", 0.5, 0, 0.5], ["F", "2i", 0.1446, 0.1122, 0.2496], ["F", "2i", 0.2476, 0.1194, 0.7429], ["F", "2i", 0.3985, 0.4529, 0.2724]], "relaxed_in": "r²SCAN", "starting_structure": "a calculated one from the Open Quantum Materials Database"}, "ground_state": {"method": "r²SCAN", "program": "dft", "energy_above_hull_meV_per_atom": 0, "band_gap_eV": 1.13, "magnetic_order": "antiferromagnetic"}, "notes_on_the_results": {"notes": ["With 2% less and more volume (steps of 0.02 in ln V), and the shape and atoms relaxed, in the same magnetic order, the pressure changes by +0.42 and −0.32 GPa, which is a bulk modulus of 18.6 GPa. Each 1% of volume changes a by 0.48%, b by 0.58% and c by 0.09%, and the angles too.", "The r²SCAN gap changes by −13 meV when squeezed and by +13 meV when stretched, so dE/d ln V is 0.65 eV and dE/dP is −34.9 meV per GPa.", "The least direct gap changes by −13 meV when squeezed and by +14 meV when stretched, so its dE/d ln V is 0.67 eV and its dE/dP is −36.0 meV per GPa.", "The integral of the spin density's size, which is 0.13 μB per atom, changes by +0.07% when squeezed and by −0.08% when stretched, so d ln m/d ln V is −0.04.", "A slope of under 1 eV in the volume is within the method's error, so even its sign is unsure.", "The remaining notes are on the crystal's structure and ground state.", "The crystal's relaxation began in space group R-3 with 8 atoms in the primitive cell, and didn't keep that symmetry.", "Learned potentials relaxed some other structures of this formula and put them higher, and DFT didn't calculate them, so one may still be lower.", "Without a U, the gap in r²SCAN of a compound with moments on an open d shell can be several times too narrow."]}, "run_times": {"this_property": ["r²SCAN relaxation in a fixed cell, 11 runs (16 atoms, 210 k-points, spin-polarised): from 34 s (3 steps) to 2.6 min (6 steps) on 16 vCPUs, summing to 11 min.", "r²SCAN single point with band energies, 3 runs (16 atoms, 210 k-points, bands at 90 k-points, spin-polarised): 40 to 50 s each on 16 vCPUs, summing to 2.3 min.", "Together these used 3.5 vCPU-hours."]}}